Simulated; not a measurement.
{"material": "amorphous La₂Hf₂O₇", "defect": "interstitial N", "method": "These results are calculated by density functional theory, in the hybrid HSE06 unless a key names another functional. The film is modelled by 6 periodic cells, with no surface, which were chosen from 8 for a low energy and a wide gap. First the learned potential PET-MAD-S 1.6 quenched them from the melt at about 80 K/ps, with springs to keep hot anions from pairing. r²SCAN then aged each by keeping whichever of over 100 local disturbances lowered it, and r²SCAN+rVV10 relaxed it to zero stress. Plain r²SCAN then relaxed its atoms once more. Each site is a random hollow of a cell. The film only relaxes about the defect, and isn't melted or annealed with it, so an impurity that was there during growth may be bonded otherwise. The search can move the defect by a bond or more, and to another place at each charge. Our plane-wave PAW DFT code relaxed each charge at fixed volume and spin, first in r²SCAN (500 eV) from distorted starts and from the neighbouring charges' structures, and then in HSE06 (450 eV) from the best of those, at Γ. Spin–orbit coupling and zero-point motion are left out. Charged cells have Kumagai and Oba's correction, and vertical levels that of Gake et al., both in our own code, with the film's dielectric constants from perturbation theory in r²SCAN, at Γ in one to three of its cells.", "known_error": "In our tests, mostly on vacancies, H and main-group guests in oxides and nitrides, a site's thermodynamic level in HSE06 moved by 0.05 eV in VASP at the same structures (root mean square), by 0.2 in a cell four times as large, and by 0.2 with 60% more starts, which moved a mean of six sites by 0.1. Most hardly moved, and a few by 1 eV or more. Those starts moved HSE06's vertical levels by 0.4 eV, and formation energies in both HSE06 and r²SCAN by 0.2, apart from two sites in Si₃N₄. Where we compared them, HSE06's gaps of such cells lay from about 1.5 eV under measured ones (SiO₂ and AlN) to about 1 over (Nb₂O₅), so whether a level near an edge is in a real film's gap isn't settled.", "check_against_measurements": "In HSE06, eleven vertical levels in amorphous oxides were 0.9 eV from measured absorption, photoemission and detrapping energies (root mean square), which misses our bar of 0.6, though an absorption also has the attraction that these leave out. The error in a change was 1.2 eV, against 2.1 for predicting none. HSE06's thermodynamic levels in two silicate glasses failed against redox potentials in melts: under 80% of pairs were in order, and changes were worse than predicting none. A melt compensates each charge and these cells don't, and the errors follow the defect's charge, by about 1 eV for each unit.", "definitions": "A level is the Fermi level at which two relaxed charges are equal in energy, whatever barrier lies between them. A vertical level keeps the atoms of its first charge, and has no attraction between electron and hole. Each method's edges are its own highest filled and lowest empty levels of the same cell with nothing added. They can be tail states, and they and the film's own traps can lie on the miscoordinated atoms that a fast quench leaves. U is the level at which a charge gains an electron less that at which it loses one. It is given only at sites where every carrier is on or beside the defect, so its mean needn't be the difference of the mean levels. A carrier counts as spread if under about half of it lies in a sphere of 15 atoms' volume. So small a cell can't hold a shallow, hydrogen-like state. A state with no unpaired electron is spin-restricted. Each method has its own state of each charge, which is the lowest that it found, except that one with a spread carrier has to be 0.7 eV lower to count, and one with a carrier trapped elsewhere 0.5 eV. Charges that weren't tried can be lower, as the film itself can trap further carriers. A bond is any contact within 0.45 Å of the covalent radii's sum that no third atom bridges at over 80°. Formation energies have the Fermi level at the method's own valence edge, and exchange atoms with N₂ molecules. They leave out what the glass itself gained, where undoing the defect shows a gain.", "charges_tried": ["+1", "0", "−1", "−2", "−3"], "sites": 6, "levels": [{"charges": "+1/0", "above_valence_edge_in_hse06_ev": {"mean": 2.4, "standard_deviation": 0.3, "sites": 6}, "below_conduction_edge_in_hse06_ev": {"mean": 2.93, "standard_deviation": 0.3, "sites": 6}, "above_valence_edge_by_site_in_hse06_ev": [2.83, 1.94, 2.52, 2.23, 2.37, 2.51], "above_valence_edge_in_r2scan_ev": {"mean": 1.64, "standard_deviation": 0.28, "sites": 6}}, {"charges": "0/−1", "above_valence_edge_in_hse06_ev": {"mean": 2.5, "standard_deviation": 0.16, "sites": 6}, "below_conduction_edge_in_hse06_ev": {"mean": 2.83, "standard_deviation": 0.15, "sites": 6}, "above_valence_edge_by_site_in_hse06_ev": [2.61, 2.33, 2.36, 2.39, 2.69, 2.64], "above_valence_edge_in_r2scan_ev": {"mean": 1.7, "standard_deviation": 0.16, "sites": 6}}, {"charges": "−1/−2", "above_valence_edge_in_hse06_ev": {"mean": 3.28, "standard_deviation": 0.5, "sites": 6}, "below_conduction_edge_in_hse06_ev": {"mean": 2.06, "standard_deviation": 0.51, "sites": 6}, "above_valence_edge_by_site_in_hse06_ev": [3.73, 3.0, 3.55, 2.67, 3.87, 2.84], "above_valence_edge_in_r2scan_ev": {"mean": 2.34, "standard_deviation": 0.52, "sites": 6}, "notes_on_hse06": ["At 1 of the 6 sites neither charge is the lowest anywhere in the gap."]}, {"charges": "−2/−3", "above_valence_edge_in_hse06_ev": {"mean": 2.41, "standard_deviation": 0.15, "sites": 6}, "below_conduction_edge_in_hse06_ev": {"mean": 2.92, "standard_deviation": 0.16, "sites": 6}, "above_valence_edge_by_site_in_hse06_ev": [2.46, 2.26, 2.6, 2.25, 2.56, 2.31], "above_valence_edge_in_r2scan_ev": {"mean": 1.69, "standard_deviation": 0.16, "sites": 6}}, {"charges": "+1/−1", "above_valence_edge_in_hse06_ev": {"mean": 2.45, "standard_deviation": 0.21, "sites": 6}, "below_conduction_edge_in_hse06_ev": {"mean": 2.88, "standard_deviation": 0.2, "sites": 6}, "above_valence_edge_by_site_in_hse06_ev": [2.72, 2.13, 2.44, 2.31, 2.53, 2.57], "above_valence_edge_in_r2scan_ev": {"mean": 1.67, "standard_deviation": 0.2, "sites": 6}}, {"charges": "−1/−3", "above_valence_edge_in_hse06_ev": {"mean": 2.84, "standard_deviation": 0.32, "sites": 6}, "below_conduction_edge_in_hse06_ev": {"mean": 2.49, "standard_deviation": 0.33, "sites": 6}, "above_valence_edge_by_site_in_hse06_ev": [3.1, 2.63, 3.08, 2.46, 3.22, 2.57], "above_valence_edge_in_r2scan_ev": {"mean": 2.01, "standard_deviation": 0.32, "sites": 6}}, {"charges": "0/−3", "above_valence_edge_in_hse06_ev": {"mean": 2.73, "standard_deviation": 0.24, "sites": 6}, "below_conduction_edge_in_hse06_ev": {"mean": 2.6, "standard_deviation": 0.24, "sites": 6}, "above_valence_edge_by_site_in_hse06_ev": [2.93, 2.53, 2.84, 2.44, 3.04, 2.59], "above_valence_edge_in_r2scan_ev": {"mean": 1.91, "standard_deviation": 0.24, "sites": 6}}], "vertical_levels": [{"from_charge": "+1", "to_charge": "0", "above_valence_edge_in_hse06_ev": {"mean": 3.95, "standard_deviation": 0.34, "sites": 6}, "below_conduction_edge_in_hse06_ev": {"mean": 1.38, "standard_deviation": 0.37, "sites": 6}, "above_valence_edge_by_site_in_hse06_ev": [4.54, 3.61, 4.1, 3.66, 3.84, 3.98]}, {"from_charge": "0", "to_charge": "+1", "above_valence_edge_in_hse06_ev": {"mean": 0.79, "standard_deviation": 0.23, "sites": 6}, "below_conduction_edge_in_hse06_ev": {"mean": 4.54, "standard_deviation": 0.17, "sites": 6}, "above_valence_edge_by_site_in_hse06_ev": [0.76, 0.35, 0.96, 0.82, 0.87, 0.99]}, {"from_charge": "0", "to_charge": "−1", "above_valence_edge_in_hse06_ev": {"mean": 4.08, "standard_deviation": 0.26, "sites": 6}, "below_conduction_edge_in_hse06_ev": {"mean": 1.25, "standard_deviation": 0.2, "sites": 6}, "above_valence_edge_by_site_in_hse06_ev": [4.04, 3.81, 4.06, 3.9, 4.55, 4.12]}, {"from_charge": "−1", "to_charge": "0", "above_valence_edge_in_hse06_ev": {"mean": 0.88, "standard_deviation": 0.19, "sites": 6}, "below_conduction_edge_in_hse06_ev": {"mean": 4.45, "standard_deviation": 0.24, "sites": 6}, "above_valence_edge_by_site_in_hse06_ev": [1.14, 0.87, 0.93, 0.86, 0.96, 0.55]}, {"from_charge": "−2", "to_charge": "−1", "above_valence_edge_in_hse06_ev": {"mean": 0.75, "standard_deviation": 0.39, "sites": 6}, "below_conduction_edge_in_hse06_ev": {"mean": 4.58, "standard_deviation": 0.44, "sites": 6}, "above_valence_edge_by_site_in_hse06_ev": [1.46, 0.64, 0.8, 0.59, 0.77, 0.28]}, {"from_charge": "−2", "to_charge": "−3", "above_valence_edge_in_hse06_ev": {"mean": 3.93, "standard_deviation": 0.54, "sites": 6}, "below_conduction_edge_in_hse06_ev": {"mean": 1.4, "standard_deviation": 0.58, "sites": 6}, "above_valence_edge_by_site_in_hse06_ev": [4.79, 3.62, 4.42, 3.54, 3.75, 3.47]}, {"from_charge": "−3", "to_charge": "−2", "above_valence_edge_in_hse06_ev": {"mean": 1.15, "standard_deviation": 0.15, "sites": 6}, "below_conduction_edge_in_hse06_ev": {"mean": 4.18, "standard_deviation": 0.11, "sites": 6}, "above_valence_edge_by_site_in_hse06_ev": [1.04, 1.08, 0.99, 1.14, 1.39, 1.27]}], "u_by_charge_in_hse06_ev": {"0": {"mean": 0.1, "standard_deviation": 0.24, "sites": 6}, "−1": {"mean": 0.78, "standard_deviation": 0.46, "sites": 6}, "−2": {"mean": -0.87, "standard_deviation": 0.37, "sites": 6}}, "states_in_hse06": [{"charge": "+1", "sites_by_where_its_carriers_lie": {"on or beside the defect": 6}, "sites_where_it_is_the_lowest_of_the_charges_tried_somewhere_in_the_gap": 6, "sites_by_unpaired_electrons": {"2": 6}, "sites_by_element_with_most_spin": {"N": 6}, "sites_with_a_new_bond_between_anions": {"N–O": 6}, "spin_on_the_added_N_where_the_state_has_unpaired_electrons": {"mean": 1.25, "standard_deviation": 0.09, "sites": 6}, "bonds_of_the_added_N": {"La": {"mean_number": 1.7, "mean_length_angstrom": 2.86}, "O": {"mean_number": 1.0, "mean_length_angstrom": 1.24}, "Hf": {"mean_number": 1.0, "mean_length_angstrom": 2.52}}, "formation_energy_in_hse06_ev": {"mean": 0.88, "standard_deviation": 0.24, "sites": 6}, "formation_energy_in_r2scan_ev": {"mean": 1.48, "standard_deviation": 0.24, "sites": 6}}, {"charge": "0", "sites_by_where_its_carriers_lie": {"on or beside the defect": 6}, "sites_where_it_is_the_lowest_of_the_charges_tried_somewhere_in_the_gap": 4, "sites_by_unpaired_electrons": {"1": 6}, "sites_by_element_with_most_spin": {"N": 6}, "sites_with_a_new_bond_between_anions": {"N–O": 6}, "spin_on_the_added_N_where_the_state_has_unpaired_electrons": {"mean": 0.64, "standard_deviation": 0.04, "sites": 6}, "bonds_of_the_added_N": {"La": {"mean_number": 1.8, "mean_length_angstrom": 2.64}, "Hf": {"mean_number": 1.2, "mean_length_angstrom": 2.39}, "O": {"mean_number": 1.0, "mean_length_angstrom": 1.34}}, "formation_energy_in_hse06_ev": {"mean": 3.28, "standard_deviation": 0.18, "sites": 6}, "formation_energy_in_r2scan_ev": {"mean": 3.12, "standard_deviation": 0.16, "sites": 6}}, {"charge": "−1", "sites_by_where_its_carriers_lie": {"on or beside the defect": 6}, "sites_where_it_is_the_lowest_of_the_charges_tried_somewhere_in_the_gap": 5, "sites_by_unpaired_electrons": {"0": 6}, "sites_with_a_new_bond_between_anions": {"N–O": 6}, "bonds_of_the_added_N": {"La": {"mean_number": 2.3, "mean_length_angstrom": 2.51}, "Hf": {"mean_number": 1.5, "mean_length_angstrom": 2.28}, "O": {"mean_number": 1.0, "mean_length_angstrom": 1.49}}, "formation_energy_in_hse06_ev": {"mean": 5.78, "standard_deviation": 0.25, "sites": 6}, "formation_energy_in_r2scan_ev": {"mean": 4.82, "standard_deviation": 0.23, "sites": 6}}, {"charge": "−2", "sites_by_where_its_carriers_lie": {"on or beside the defect": 6}, "sites_where_it_is_the_lowest_of_the_charges_tried_somewhere_in_the_gap": 0, "sites_by_unpaired_electrons": {"1": 6}, "sites_by_element_with_most_spin": {"N": 6}, "spin_on_the_added_N_where_the_state_has_unpaired_electrons": {"mean": 0.8, "standard_deviation": 0.06, "sites": 6}, "bonds_of_the_added_N": {"La": {"mean_number": 2.0, "mean_length_angstrom": 2.48}, "Hf": {"mean_number": 1.7, "mean_length_angstrom": 2.23}}, "formation_energy_in_hse06_ev": {"mean": 9.06, "standard_deviation": 0.59, "sites": 6}, "formation_energy_in_r2scan_ev": {"mean": 7.16, "standard_deviation": 0.58, "sites": 6}}, {"charge": "−3", "sites_where_it_is_the_lowest_of_the_charges_tried_somewhere_in_the_gap": 6, "sites_by_unpaired_electrons": {"0": 6}, "bonds_of_the_added_N": {"La": {"mean_number": 2.0, "mean_length_angstrom": 2.46}, "Hf": {"mean_number": 1.8, "mean_length_angstrom": 2.13}}, "formation_energy_in_hse06_ev": {"mean": 11.46, "standard_deviation": 0.72, "sites": 6}, "formation_energy_in_r2scan_ev": {"mean": 8.85, "standard_deviation": 0.7, "sites": 6}}], "film": {"cells": 6, "atoms_in_a_cell": {"Hf": 20, "La": 20, "O": 70}, "atoms_of_all_its_cells_by_number_of_bonds_in_r2scan": {"Hf": {"5": 11, "6": 97, "7": 12}, "La": {"5": 4, "6": 22, "7": 49, "8": 41, "9": 4}, "O": {"2": 1, "3": 117, "4": 283, "5": 19}}, "density_in_r2scan_rvv10_g_per_cm3": 7.65, "static_dielectric_constant_in_r2scan": 21.95, "electronic_dielectric_constant_in_r2scan": 4.19, "gap_in_hse06_ev": 5.33, "gap_in_r2scan_ev": 4.24, "cells_found_to_trap_one_hole_stably_with_nothing_added_in_hse06": "6 of 6", "level_of_that_hole_above_valence_edge_in_hse06_ev": {"mean": 0.78, "standard_deviation": 0.09, "sites": 6}, "cells_found_to_trap_one_electron_stably_with_nothing_added_in_hse06": "6 of 6", "level_of_that_electron_above_valence_edge_in_hse06_ev": {"mean": 4.6, "standard_deviation": 0.2, "sites": 6}}, "run_times": ["a batch of r²SCAN relaxations in our DFT code, 228 runs (110 to 111 atoms): 16 to 1,297 s each on 16 vCPUs (AMD EPYC).", "a batch of HSE06 relaxations in our DFT code, 52 runs (2 to 111 atoms): 13 to 730 s each on 16 vCPUs (AMD EPYC, Intel Xeon).", "a batch of HSE06 single points in our DFT code, 6 runs (111 atoms): 846 to 1,273 s each on 16 vCPUs (AMD EPYC)."]}